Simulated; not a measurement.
{"formula": "Ca3Ge2As4", "space_group": "P2_1/c", "property": "surface energy and band edges", "of": {"face": "(1 0 0)", "termination": "Ca (out of CaGe), with half a plane of As at 1.50 Å, As at 1.68 Å, Ge (out of CaGe) at 2.90 Å and 2 Ca at 3.24 Å beneath it as cut"}, "method": {"name": "r²SCAN on a slab, with HSE06 for the band edges that are marked so", "program": "dft", "known_error": "In our tests on ten faces, ionisation energies were on average 0.4 eV off in HSE06 and 0.8 in r²SCAN, and up to 1.1 and 1.7 too low (MgO), and seven faces' affinities 0.3 and 0.4 eV off on average, and up to 0.9 and 1.2; the surface energy is untested."}, "notes": ["The cut isn't flat, but goes round some atoms.", "The cut breaks 18.4 Ca–As (3.00 to 3.15 Å) bonds per nm², for the two new faces together.", "The slab is bare and stoichiometric. A learned potential (PET-OMat) chose its cut and starting positions, from which r²SCAN relaxed it, with its middle held. A reconstruction may have been missed."], "values": {"surface_energy_J_per_m2": 0.81, "ionisation_energy_eV": 3.31, "electron_affinity_eV": 2.39, "ionisation_energy_hse06_eV": 3.46, "electron_affinity_hse06_eV": 2.24, "gap_at_face_eV": 0.92, "tensile_surface_stress_averaged_over_directions_N_per_m": 0.0, "outer_atoms_move_out_from_slab_middle_A": {"Ca": -0.91}}, "structure": {"cell": {"a": 7.311, "b": 17.932, "c": 7.271, "beta": 111.66}, "sites": [["Ca", "4e", 0.2176, 0.1833, 0.0127], ["Ca", "4e", 0.2556, 0.0583, 0.5115], ["Ca", "4e", 0.2627, 0.5616, 0.5022], ["Ge", "4e", 0.2096, 0.6271, 0.0311], ["Ge", "4e", 0.3185, 0.7409, 0.9205], ["As", "4e", 0.0027, 0.5595, 0.7453], ["As", "4e", 0.03, 0.6862, 0.2238], ["As", "4e", 0.4857, 0.1954, 0.7684], ["As", "4e", 0.4946, 0.0659, 0.2526]], "relaxed_in": "r²SCAN", "starting_structure": "a measured one from the Crystallography Open Database", "slab": {"atoms": 108, "thickness_A": 20.4, "surface_cell": {"a": 7.27, "b": 17.93, "gamma": 90.0}}}, "ground_state": {"method": "r²SCAN", "program": "dft", "energy_above_hull_meV_per_atom": 0, "magnetic_order": "none"}, "notes_on_the_results": {"notes": ["The remaining notes are on the crystal's structure and ground state.", "At its size, the gap in r²SCAN is typically 20 to 40% too narrow, by our tests, and can be under half the real one."]}, "run_times": {"this_property": ["The learned potential PET-OMat, first guess at the structure, which DFT may not use (36 atoms): 15 s on 4 vCPUs (AMD EPYC).", "The learned potential PET-OMat, screening and relaxations of candidate slabs, 4 runs: from 78 s (at most 128 atoms, 1 face) to 6.8 min (at most 128 atoms, 13 faces) on 16 vCPUs (AMD EPYC), summing to 12 min.", "r²SCAN relaxation in a fixed cell, 6 runs (cell with vacuum): from 37 s (36 atoms, 16 k-points, 4 steps) to 4.0 min (108 atoms, 8 k-points, 5 steps) on 16 vCPUs (AMD EPYC), summing to 12 min.", "r²SCAN single point, 12 runs: from 13 s (36 atoms, 9 k-points, cell with vacuum) to 2.3 min (108 atoms, 8 k-points, cell with vacuum) on 16 vCPUs (AMD EPYC), summing to 11 min.", "r²SCAN single point with band energies, 5 runs: from 24 s (36 atoms, 20 k-points, bands at 1 k-point) to 8.1 min (108 atoms, 8 k-points, bands at 17 k-points, cell with vacuum) on 16 vCPUs (AMD EPYC), summing to 17 min.", "HSE06 single point with band energies (36 atoms, 10 k-points, bands at 2 k-points): 42 s on 32 vCPUs (AMD EPYC).", "HSE06 single point, 3 runs (cell with vacuum): from 2.0 min (36 atoms, 9 k-points) to 4.8 min (72 atoms, 3 k-points) on 16 vCPUs (AMD EPYC), summing to 9.6 min.", "Together these used 17 vCPU-hours.", "These runs were for 3 cuts of its faces together."]}}